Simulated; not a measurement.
{"formula": "HgGa4Sb4Te", "space_group": "R3m", "property": "point defect", "of": {"defect": "Sb on Te's site"}, "method": {"name": "r²SCAN+rVV10 supercell at one k-point, searched from several starting structures in PBEsol, corrected for its size, and set against HSE06's band edges", "program": "VASP 6.6.1, with our DFT code for the band edges and the permittivity, and pydefect 0.10.1 for the correction"}, "notes": ["Charges from +1 to −1 were calculated, in a supercell of 70 atoms whose images lie 11.5 Å apart. There, at one mean-value k-point, away from Γ, VASP relaxed eight defect structures with PBEsol, and then, with r²SCAN+rVV10, the best at each charge that the defect held. A relaxation stops, often at its first step in the second functional, once it is predicted to gain under 4 meV more in the first or 8 meV in the second, and that gain is counted. One that runs out of steps may have up to 50 meV left. The size correction (after Kumagai and Oba) uses a static permittivity of 15.3 to 15.4 by axis, from our DFT code's perturbation theory with r²SCAN. That functional gives this crystal a direct gap of only 0.22 eV, so the permittivity is a rough one, from a coarse k-mesh that avoids the points of high symmetry.", "Only the nearest neighbours are listed, so longer bonds may be left out.", "The remaining notes are on the crystal's structure and ground state.", "Without spin–orbit coupling, a narrow gap in r²SCAN+rVV10 of a compound of Sb, Te, Hg or Tl can be too wide as well as too narrow.", "With spin–orbit coupling a gap in r²SCAN+rVV10 is usually too narrow, so it needn't be nearer the real one than the gap without."], "structure": {"cell": {"a": 4.352, "c": 54.059}, "sites": [["Hg", "3a", 0, 0, 0], ["Ga", "3a", 0, 0, 0.196], ["Ga", "3a", 0, 0, 0.3993], ["Ga", "3a", 0, 0, 0.594], ["Ga", "3a", 0, 0, 0.7976], ["Sb", "3a", 0, 0, 0.0502], ["Sb", "3a", 0, 0, 0.245], ["Sb", "3a", 0, 0, 0.4483], ["Sb", "3a", 0, 0, 0.8466], ["Te", "3a", 0, 0, 0.6425]], "relaxed_in": "r²SCAN+rVV10", "starting_structure": "a calculated one, made by putting other elements into a structure from the Materials Project or the Crystallography Open Database and relaxing it with the learned potential PET-OMat"}, "values": {"host_band_gap_eV": 0.57, "stable_charges": [0, -1], "transition_levels": [{"charges": "0/-1", "above_valence_band_eV": 0.02, "below_conduction_band_eV": 0.55, "kind": "shallow acceptor"}], "formation_energy_with_fermi_level_at_valence_band_top_eV": {"0": 0.74, "-1": 0.76}, "formation_energy_with_fermi_level_in_mid_gap_eV": 0.48, "growth_for_these_energies": {"favours_the_defect": "most", "chemical_potentials_from_elements_at_0_K_eV": {"Sb": 0.0, "Te": -0.42}, "in_equilibrium_with": ["the phases into which the crystal would decompose, in its place", "solid GaSb from the Materials Project", "solid GaTe from the Materials Project"]}}, "ground_state": {"method": "r²SCAN+rVV10", "program": "our DFT code", "energy_above_hull_meV_per_atom": 15, "magnetic_order": "none"}, "notes_on_the_results": {"notes": ["Aligned by the mean electrostatic potential, HSE06's valence-band top lies 0.16 eV below r²SCAN+rVV10's, and its conduction-band bottom 0.22 eV above r²SCAN+rVV10's, whose gap is 0.20 eV with the supercell's settings. Spin–orbit coupling is left out, and may narrow that gap by up to a few tenths of an eV. Unless it is said below, a deep level stays put while those edges move, so its depth changes by that edge's shift.", "The level (0/−1) is shallow: no deeper state of its hole was found by a search that began in PBEsol, and a hydrogen-like model with a calculated band mass of 0.36 free-electron masses binds it by roughly 0.021 eV.", "At a charge of −1, it has 1 Ga at 2.58 Å and 3 Hg at 2.70 Å, where Te had 1 Ga at 2.62 Å and 3 Hg at 2.83 Å.", "These energies put the crystal 15 meV per atom above its competing phases of other formulas, which is within the functional's error, so it is taken as level with them, which narrows the chemical potentials' range or fixes them."], "on_the_method": {"known_error": "This sort of defect wasn't checked systematically, but donors' levels deeper than 0.1 eV were 0.4 eV from measured ones on average, and anion vacancies' 0.6 eV; formation energies were 0.5 eV off for Schottky and Frenkel pairs, nearly all in halides, and a like calculation of neutral oxygen vacancies was 0.8 eV off."}}, "run_times": {"this_property": ["Our DFT code, r²SCAN single point, 2 runs (10 atoms): 8 s (49 k-points) and 14 s (169 k-points) on 4 vCPUs (AMD EPYC).", "Our DFT code, r²SCAN single point with band energies, 3 runs (10 atoms, 100 k-points): from 12 s (bands at 3 k-points) to 18 s (bands at 55 k-points) on 4 vCPUs (AMD EPYC), summing to 47 s.", "Our DFT code, HSE06 single point with band energies, 2 runs (10 atoms, 64 k-points, bands at 3 k-points): 2.3 to 2.4 min each on 16 vCPUs (AMD EPYC).", "Our DFT code, r²SCAN single point with band energies (10 atoms, 100 k-points, bands at 4 k-points): 12 s on 4 vCPUs (Intel Xeon 6975P-C).", "Our DFT code, r²SCAN DFPT permittivity and Born charges with their ground state (10 atoms, 25 k-points): 5.8 min on 4 vCPUs (AMD EPYC 9R45).", "Our DFT code, r²SCAN DFPT Γ-point phonons with their ground state (10 atoms, 25 k-points): 52 min on 4 vCPUs (Intel Xeon 6975P-C).", "pydefect, finite-size charge corrections, 7 runs: 2 to 3 s each on 4 vCPUs, summing to 16 s.", "Its runs, timed or not, include those on the perfect crystal, and any on an element, but not those behind its hull of competing phases."]}}